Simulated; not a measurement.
{"formula": "Ca3In4Al2", "space_group": "C2/m", "property": "relaxed structure and formation energy", "method": {"name": "r²SCAN", "program": "dft", "known_error": "On alloys and other crystals with few anions or none in our tests, it missed measured formation enthalpies by 0.05 eV per atom and volumes by 1.5% on average. Its competing phases and elements may have used any of our builds. Put on one zero, their energies agreed within 0.13 meV per atom in nine of ten, but about one magnetic run in fifty ended in another state."}, "notes": ["A learned potential took the relaxation's first steps, and DFT finished it. No distortion of lower symmetry was looked for, except any that an order of spins or orbitals brings, so the crystal may be unstable against one.", "The hull is built from a list of measured and predicted phases of these elements, in the same method. Most of those were relaxed by a learned potential and then loosely by DFT, which in a few left the potential's cell as it was.", "The states at the Fermi level are averaged over about 0.1 eV.", "A label such as Ca1 counts that element's sites, in the structure's order.", "The formation energy is relative to fcc Ca, tetragonal In and fcc Al.", "Our list of phases has no other structure of this formula, so none was compared."], "values": {"formation_energy_eV_per_atom": -0.439, "energy_above_hull_meV_per_atom": 77, "cohesive_energy_eV_per_atom": 3.0, "band_gap_eV": 0.0, "states_at_fermi_level_per_eV_per_atom": 0.42, "unenhanced_sommerfeld_coefficient_mJ_per_K2_per_mol_of_atoms": 0.99, "density_g_per_cm3": 4.52, "volume_Å3_per_atom": 25.83, "magnetic_order": "none", "dimensions_of_bonding": 3, "is_polar": false, "nearest_neighbours_Å": {"In–Al": 2.77, "Ca–In": 3.17}, "neighbours": {"Ca1": "8 In (4 at 3.17, 2 at 3.46 and 2 at 3.66 Å), 4 Al at 3.24 Å and 2 Ca at 3.85 Å", "Ca2": "8 In at 3.19 to 3.60 Å, 4 Al (1 at 3.31, 1 at 3.48 and 2 at 3.51 Å) and 1 Ca at 3.85 Å", "In1": "2 Al at 2.77 Å, 1 In at 2.81 Å and 6 Ca at 3.19 to 3.58 Å", "In2": "2 Al at 2.79 and 3.23 Å, 2 In at 2.89 Å and 6 Ca (3 at 3.17 to 3.21 and 3 at 3.60 to 3.66 Å)", "Al": "4 In (2 at 2.77, 1 at 2.79 and 1 at 3.23 Å) and 6 Ca at 3.24 to 3.51 Å"}, "lowest_mixture_of_other_formulas": [{"formula": "CaIn2", "space_group": "P6_3/mmc", "share_of_atoms": 0.667, "formation_energy_eV_per_atom": -0.594, "structure_is_from": "the Materials Project"}, {"formula": "CaAl2", "space_group": "Fd-3m", "share_of_atoms": 0.333, "formation_energy_eV_per_atom": -0.363, "structure_is_from": "the Materials Project"}], "energy_above_that_mixture_meV_per_atom": 77}, "structure": {"cell": {"a": 11.462, "b": 4.781, "c": 9.127, "beta": 111.6}, "sites": [["Ca", "2a", 0, 0, 0], ["Ca", "4i", 0.3244, 0, 0.3344], ["In", "4i", 0.0709, 0, 0.4027], ["In", "4i", 0.3122, 0, 0.9769], ["Al", "4i", 0.4152, 0, 0.743]], "relaxed_in": "r²SCAN", "before_relaxation": {"source": "a calculated one from the Alexandria database", "space_group": "C2/m", "cell": {"a": 11.336, "b": 4.89, "c": 9.263, "beta": 116.27}, "sites": [["Ca", "2a", 0, 0, 0], ["Ca", "4i", 0.336, 0, 0.3287], ["In", "4i", 0.0834, 0, 0.412], ["In", "4i", 0.3068, 0, 0.9675], ["Al", "4i", 0.3893, 0, 0.7222]]}}, "notes_on_the_results": {"notes": ["No lower state came from starting with parallel or opposed spins."]}, "run_times": {"relaxation_and_ground_state": ["The learned potential PET-MAD, first guess at the structure, which DFT may not use (9 atoms): 13 s on 4 vCPUs (AMD EPYC).", "r²SCAN single point, 4 runs (9 atoms): from 11 s (162 k-points, light settings) to 14 s (50 k-points, spin-polarised) on 4 vCPUs (AMD EPYC), summing to 50 s.", "r²SCAN single point, 9 runs: from 7 s (9 atoms, 144 k-points, spin-polarised, light settings) to 16 s (18 atoms, 81 k-points, spin-polarised, light settings) on 16 vCPUs (AMD EPYC), summing to 95 s.", "r²SCAN relaxation (9 atoms, 192 k-points, 11 steps): 22 s on 16 vCPUs (AMD EPYC).", "r²SCAN single point with band energies (9 atoms, 192 k-points, bands at 264 k-points): 16 s on 16 vCPUs (AMD EPYC).", "Together these used 40 vCPU-minutes."]}}